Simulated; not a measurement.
{"property": "hyperfine couplings of a paramagnetic defect, as ESR and ENDOR would see them", "host": "3C-SiC", "formula": "SiC", "defect": "P on a site of Si next to a vacancy of C", "symbol": "P_Si–v_C", "charge": 0, "spin_S": "1/2", "method": "Every coupling is calculated by DFT, and not measured, in the plane-wave PAW program VASP 6.6.1 (a patched build), with the tensors as in Szász, Hornos, Marsman and Gali (Phys. Rev. B 88, 075202). Each is under its method's name: the screened hybrid HSE06; DD-PBE0, an unscreened hybrid with a share of 1/ε∞ = 0.153 of exact exchange (with ε∞ from r²SCAN in our DFT code); the meta-GGA r²SCAN; or the GGA PBEsol. With less exact exchange a trapped carrier tends to spread further. The cell has 216 sites, on r²SCAN's lattice from our DFT code, with the Γ point alone, a cutoff of 400 eV and the PAW files C, P_GW and Si_GW. The starting structure and the spin came from an earlier search over sites, shapes and spins, in r²SCAN and HSE06 in our DFT code. HSE06 relaxed it at that spin, aiming at forces under 0.05 eV/Å. Each method was then made self-consistent at that one structure and spin, from HSE06's orbitals. The contact term includes VASP's perturbative term for the core's polarisation at C, which VASP finds with a GGA's potential in every method. It leaves out the frozen core's polarisation at P and Si. The calculation is scalar-relativistic, with no spin–orbit coupling, and so has no g shift and no orbital term. It has no vibrations either. Nuclear spins, moments and abundances are from EasySpin's table, after Stone (IAEA INDC(NDS)-0658 and 0650).", "lab_check": "For nuclei other than transition-metal guests' own, the method passed its check against 73 measured couplings of 45 centres: HSE06's median error in a coupling's size was 7%, with 65 within 30%. DD-PBE0's was 7%, r²SCAN's 10% and PBEsol's 19%. HSE06's median error in 16 measured quadrupole couplings' sizes was 8%, and 58 of 71 centres had the point group of their source's model. Signs weren't checked, and many of the measured values were read from abstracts or from others' tables. Another 8 measured centres have no finished calculation.", "known_error": "In tests in HSE06 on a few centres, the largest coupling of the atom with the most spin changed by up to 7% in a cell twice as large (5 centres, in SiC, AlN, Si₃N₄ and HfO₂), by up to 3% with a higher cutoff and finer grids (9 centres), and by under 1% when relaxed further (10). In the first two of those tests, weaker couplings changed by up to 11% and 6%. All of those were at the Γ point. For five more centres in smaller cells of InGaZnO₄, In₂O₃ and ZnO, three of them at a mean-value point, the higher cutoff and finer grids changed none by over 4%. In narrower gaps the spin reaches further, and the errors are larger: for Se⁺ in Si, in PBEsol, 512 sites on a mesh changed the nearest Si's coupling by about 20%, and a weaker one by over a factor of two. Each PAW file was tested on a few small radicals or free ions, against all-electron X2C in PySCF in the same functional, with the coupling's operator by our own code. Each isotope below has VASP's error in a for the worst test with s-like spin, and for the worst with pure p or d spin, whose a comes from polarisation alone, where there was such a test. Those errors are percentages of the all-electron HSE06 value, and a positive one lies on the side away from zero. With p or d spin, much of r²SCAN's and PBEsol's difference from HSE06 in a is this error in the core's treatment, so b and the atoms' spins compare the functionals more fairly. The field gradients weren't tested in that way. Quadrupole couplings of B, Zn, Ga, Ge and In may be somewhat off. Searching 61 defects again, with three times the random moves, found a lower state at 7 of their 183 stable charges (4%).", "definitions": "Couplings are for H = S·A·I, with the state's whole spin S, and include the sign of the isotope's magnetic moment. The isotropic part a is the contact term. The axial part b is half of the dipolar principal value of largest size, so an axial tensor has a + 2b along its axis and a − b across it. At g = 2, 28.0 MHz splits a line by 1 mT. Vzz is the electric field gradient's principal value of largest size, and η is |Vxx − Vyy|/|Vzz|. In the methods other than HSE06, b and Vzz are from the principal values whose axes lie nearest to HSE06's. An atom's spin is the net spin, in electrons, of all the space that is nearer to it than to any other atom, so a vacancy's is shared among its neighbours. The parts by angular momentum are those within its PAW sphere, which misses much of a diffuse orbital and can take in some of a neighbour's. Places are in Å from the defect's middle. They and the axes are in the Cartesian frame of the primitive cell below. A small v is a vacancy.", "notes": ["In PBEsol most of the spin has spread or moved to other atoms than HSE06's, as when the level falls in a band, so the values there aren't of the same state.", "No mesh was run in this host to show the one k-point's error. In most centres in 4H-SiC a mesh moves some shell's coupling by over a tenth in PBEsol, so some here are probably as rough."], "structure_in_HSE06": {"in_words": "One P lies on a 4-fold site of Si, with 3 C at 1.86 Å. A 4-fold site of C is empty, 1.93 Å from the P.", "atoms_as_element_x_y_z_spin": ["P 0.56 0.56 -0.56 0.02", "Si 0.35 -1.53 1.71 0.08", "Si -1.53 0.35 1.71 0.08", "C 1.63 -0.50 -1.65 0.00", "C -0.50 1.63 -1.65 0.00", "C 1.64 1.64 0.50 0.02", "Si -1.70 -1.70 -0.52 0.34"]}, "spin_on_all_atoms_by_element": {"HSE06": {"C": 0.28, "P": 0.02, "Si": 0.7}, "DD-PBE0": {"C": 0.27, "P": 0.01, "Si": 0.71}, "r²SCAN": {"C": 0.27, "P": 0.01, "Si": 0.71}, "PBEsol": {"C": 0.27, "P": 0.01, "Si": 0.72}}, "isotopes": {"³¹P": {"I": "1/2", "γ/2π_MHz/T": 17.251, "natural_abundance_percent": 100.0, "tests_on_radicals": {"with s-like spin": {"all_electron_a_in_HSE06_MHz": 1159, "VASP's_error_percent": {"HSE06": 2, "r²SCAN": -4, "PBEsol": 3}}, "with pure p spin": {"all_electron_a_in_HSE06_MHz": 131, "VASP's_error_percent": {"HSE06": 14, "r²SCAN": -21, "PBEsol": 31}}, "VASP's_error_in_b_in_HSE06_percent": -1}}, "²⁹Si": {"I": "1/2", "γ/2π_MHz/T": -8.465, "natural_abundance_percent": 4.6832, "tests_on_radicals": {"with s-like spin": {"all_electron_a_in_HSE06_MHz": -416, "VASP's_error_percent": {"HSE06": 1, "r²SCAN": -5, "PBEsol": 2}}, "with pure p spin": {"all_electron_a_in_HSE06_MHz": -145, "VASP's_error_percent": {"HSE06": 3, "r²SCAN": -15, "PBEsol": 8}}, "VASP's_error_in_b_in_HSE06_percent": -1}}, "¹³C": {"I": "1/2", "γ/2π_MHz/T": 10.708, "natural_abundance_percent": 1.07, "tests_on_radicals": {"with s-like spin": {"all_electron_a_in_HSE06_MHz": 288, "VASP's_error_percent": {"HSE06": 1, "r²SCAN": 9, "PBEsol": 5}}, "with pure p spin": {"all_electron_a_in_HSE06_MHz": 83.2, "VASP's_error_percent": {"HSE06": 5, "r²SCAN": 40, "PBEsol": 19}}, "VASP's_error_in_b_in_HSE06_percent": 3}}}, "about_the_shells": "No symmetry was imposed on the runs. The approximate point group has those of the crystal's operations that keep the nearby atoms within 0.07 Å (0.2 Å in a flexible network, if its bonds match), and the main spins and their couplings within 15%, in HSE06 or on a mesh if one was run. Spins and tensors are averaged over it, since the supercell and its k-point often have less symmetry than the defect. Where they split like nuclei by more than that, the group found is too low. A shell is the nuclei of one element that lie about as far from the defect's middle and whose principal values match within about 5% of the largest, by symmetry or by chance. Its values are their mean, and its place, neighbours and axis are those of one of them. Only the defect's own atoms, those with the most spin and the most strongly coupled are given, and none that lies nearly as close to the defect's image in the next cell. The values are for one frozen structure, whose spin can be gathered on fewer atoms than ESR finds. A real centre that hops or tunnels between like distortions shows their average, and one on another of the host's sites may differ.", "approximate_point_group": "Cs", "shells": [{"nucleus": "³¹P", "count": 1, "role": "the defect's own", "place_Å": "0.56 0.56 -0.56", "from_the_nearest_atom_with_the_most_spin_Å": 3.19, "neighbours": "3 C at 1.86 Å", "spin_on_each_atom": {"HSE06": 0.017, "DD-PBE0": 0.013, "r²SCAN": 0.013, "PBEsol": 0.012}, "spin_in_its_sphere_in_HSE06": {"p": 0.001, "d": 0.003}, "isotropic_a_MHz": {"DD-PBE0": 17.4, "r²SCAN": 20.0}, "axial_b_MHz": {"HSE06": 4.05, "DD-PBE0": 3.29, "r²SCAN": 4.43, "PBEsol": -1.83}, "principal_values_in_HSE06_MHz": [15.2, 6.32, -0.3]}, {"nucleus": "²⁹Si", "count": 1, "role": "the one with the most spin in HSE06", "place_Å": "-1.70 -1.70 -0.52", "neighbours": "3 C at 1.87 to 1.89 Å", "spin_on_each_atom": {"HSE06": 0.339, "DD-PBE0": 0.272, "r²SCAN": 0.297, "PBEsol": 0.086}, "spin_in_its_sphere_in_HSE06": {"s": 0.04, "p": 0.129, "d": 0.002}, "isotropic_a_MHz": {"DD-PBE0": -274, "r²SCAN": -330}, "axial_b_MHz": {"HSE06": -43.0, "DD-PBE0": -34.5, "r²SCAN": -37.1, "PBEsol": -10.3}, "principal_values_in_HSE06_MHz": [-439, -311, -309], "axis_of_b_in_HSE06": "0.55 0.55 0.62"}, {"nucleus": "¹³C", "count": 1, "place_Å": "-2.77 -2.77 0.58", "from_the_nearest_atom_with_the_most_spin_Å": 1.87, "neighbours": "4 Si at 1.87 to 1.88 Å", "spin_on_each_atom": {"HSE06": 0.042, "DD-PBE0": 0.037, "r²SCAN": 0.039, "PBEsol": 0.019}, "spin_in_its_sphere_in_HSE06": {"s": 0.006, "p": 0.016}, "isotropic_a_MHz": {"DD-PBE0": 40.0, "r²SCAN": 43.6}, "core's_part_of_a_in_HSE06_MHz": -2.51, "axial_b_MHz": {"HSE06": 3.45, "DD-PBE0": 2.88, "r²SCAN": 3.13, "PBEsol": 1.11}, "principal_values_in_HSE06_MHz": [45.0, 35.0, 34.3], "axis_of_b_in_HSE06": "0.70 0.70 0.13"}, {"nucleus": "¹³C", "count": 2, "place_Å": "-0.53 1.61 2.74", "from_the_nearest_atom_with_the_most_spin_Å": 4.79, "neighbours": "4 Si at 1.88 to 1.91 Å", "spin_on_each_atom": {"HSE06": 0.039, "DD-PBE0": 0.033, "r²SCAN": 0.034, "PBEsol": 0.013}, "spin_in_its_sphere_in_HSE06": {"s": 0.006, "p": 0.018}, "isotropic_a_MHz": {"DD-PBE0": 34.4, "r²SCAN": 36.8}, "core's_part_of_a_in_HSE06_MHz": -2.93, "axial_b_MHz": {"HSE06": 3.44, "DD-PBE0": 2.79, "r²SCAN": 2.89, "PBEsol": 0.88}, "principal_values_in_HSE06_MHz": [44.6, 34.3, 34.2], "axis_of_b_in_HSE06": "0.37 0.72 0.59"}, {"nucleus": "²⁹Si", "count": 2, "place_Å": "-1.53 0.35 1.71", "from_the_nearest_atom_with_the_most_spin_Å": 3.03, "neighbours": "3 C at 1.88 to 1.98 Å", "spin_on_each_atom": {"HSE06": 0.079, "DD-PBE0": 0.068, "r²SCAN": 0.065, "PBEsol": 0.029}, "spin_in_its_sphere_in_HSE06": {"s": 0.003, "p": 0.01, "d": 0.013}, "isotropic_a_MHz": {"DD-PBE0": -16.9, "r²SCAN": -12.7}, "axial_b_MHz": {"HSE06": -6.71, "DD-PBE0": -5.61, "r²SCAN": -6.44, "PBEsol": -2.03}, "principal_values_in_HSE06_MHz": [-37.8, -20.2, -15.0], "axis_of_b_in_HSE06": "0.85 -0.51 0.14"}, {"nucleus": "²⁹Si", "count": 1, "place_Å": "-3.84 -3.84 -0.53", "from_the_nearest_atom_with_the_most_spin_Å": 3.03, "neighbours": "4 C at 1.87 to 1.89 Å", "spin_on_each_atom": {"HSE06": 0.021, "DD-PBE0": 0.021, "r²SCAN": 0.02, "PBEsol": 0.014}, "spin_in_its_sphere_in_HSE06": {"s": 0.002, "p": 0.007, "d": 0.003}, "isotropic_a_MHz": {"DD-PBE0": -18.0, "r²SCAN": -20.6}, "axial_b_MHz": {"HSE06": -2.83, "DD-PBE0": -2.69, "r²SCAN": -2.8, "PBEsol": -1.66}, "principal_values_in_HSE06_MHz": [-27.8, -19.7, -18.9], "axis_of_b_in_HSE06": "0.44 0.44 0.79"}, {"nucleus": "²⁹Si", "count": 2, "place_Å": "-3.82 -1.66 -2.71", "from_the_nearest_atom_with_the_most_spin_Å": 3.05, "neighbours": "4 C at 1.88 to 1.89 Å", "spin_on_each_atom": {"HSE06": 0.014, "DD-PBE0": 0.012, "r²SCAN": 0.011, "PBEsol": 0.007}, "spin_in_its_sphere_in_HSE06": {"s": 0.002, "p": 0.003, "d": 0.003}, "isotropic_a_MHz": {"DD-PBE0": -15.2, "r²SCAN": -16.4}, "axial_b_MHz": {"HSE06": -1.64, "DD-PBE0": -1.26, "r²SCAN": -1.37}, "principal_values_in_HSE06_MHz": [-22.8, -18.1, -17.6], "axis_of_b_in_HSE06": "0.56 0.78 0.28"}, {"nucleus": "¹³C", "count": 2, "place_Å": "-2.72 -0.56 -1.62", "from_the_nearest_atom_with_the_most_spin_Å": 1.89, "neighbours": "4 Si at 1.88 to 1.89 Å", "spin_on_each_atom": {"HSE06": 0.031, "DD-PBE0": 0.024, "r²SCAN": 0.024, "PBEsol": 0.009}, "spin_in_its_sphere_in_HSE06": {"s": 0.002, "p": 0.012}, "isotropic_a_MHz": {"DD-PBE0": 4.46, "r²SCAN": 8.4}, "core's_part_of_a_in_HSE06_MHz": -2.56, "axial_b_MHz": {"HSE06": 3.08, "DD-PBE0": 2.55, "r²SCAN": 2.6, "PBEsol": 0.85}, "principal_values_in_HSE06_MHz": [15.1, 5.94, 5.83], "axis_of_b_in_HSE06": "0.69 0.10 0.72"}], "agreement_between_methods": {"about": "Each is against HSE06. The overlap is 1 − Σ|s − s′|/Σ(|s| + |s′|) over all atoms, and is 1 where their spins are the same. The counts and the mean are over the shells above that have a principal value of 5 MHz or more in HSE06, and the mean is of the changes' sizes, in the principal value whose axis lies nearest to that of HSE06's largest.", "DD-PBE0": {"overlap_of_the_atoms'_spins": 0.87, "shells_with_the_same_sign_of_a": "8 of 8", "same_strongest_shell": true, "mean_change_in_the_largest_principal_value_percent": 24}, "r²SCAN": {"overlap_of_the_atoms'_spins": 0.89, "shells_with_the_same_sign_of_a": "8 of 8", "same_strongest_shell": true, "mean_change_in_the_largest_principal_value_percent": 22}, "PBEsol": {"overlap_of_the_atoms'_spins": 0.48, "shells_with_the_same_sign_of_a": "7 of 8", "same_strongest_shell": true, "mean_change_in_the_largest_principal_value_percent": 70}}, "host_crystal": {"space_group": "F-43m", "primitive_cell_Å": ["2.1783 -2.1783 0.0000", "-2.1783 0.0000 -2.1783", "2.1783 2.1783 0.0000"], "supercell_matrix": [[-3, 0, 3], [-3, 0, -3], [-3, -6, -3]], "nearest_image_Å": 13.1}, "run_times": ["a rough start in PBEsol or PBEsol+U, an HSE06 relaxation, and the couplings in HSE06 and then in the three other methods, in VASP (215 atoms): 7,591 s on 16 vCPUs (Intel Xeon)."]}